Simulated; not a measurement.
{"film": "amorphous In–Ga–Zn oxide (In:Ga:Zn = 2:1:3)", "defect": "one N in place of an O", "series": "N atoms in place of O in amorphous In–Ga–Zn oxide (In:Ga:Zn = 2:1:3), from site to site", "method": "Plane-wave PAW DFT in our DFT code, at the one k-point (¼, ¼, ¼) and at the film's own fixed lattice. r²SCAN found the structures, with the middle of a smooth cutoff at 330 eV in the searches and then at 540 eV. HSE06, DD-PBE0 and HISS are single points at those structures, at 510 eV. DD-PBE0 has 1/ε∞ = 0.26 of exact exchange, by the film's calculated ε∞, and HISS is a double range-separated hybrid. An even number of electrons was relaxed without spin, and then tested for a lower magnetic state in r²SCAN, but not in the hybrids. \"HSE06, relaxed\" is no single point, but has each structure converged again in HSE06. At each charge DFT relaxed starting structures about the site. Where a first round of those gave a form of the wanted sort, with an even number of electrons, a learned potential proposed more. The lowest form of that sort was taken, which needn't be the lowest in the cell. Where hops were searched, it then settled, step by step, into any lower minimum that it reaches with its charge kept, either over less than 0.2 eV or, if that minimum is no hop away, by a way no higher than its lowest hop. The film wasn't annealed about it. At −1 it's the ion N³⁻ at the chosen O's site, or within 2.5 Å of it. At 0 that N has one hole, and at +1 it's bonded to a neighbouring O, wherever the two then lie. A lone N with two holes, or one that is bonded to several O, wasn't searched. A single hole counts as trapped if two atoms have at least 0.45 of its spin in r²SCAN, by Hirshfeld's moments. r²SCAN tends to spread a hole, and to distort the film too little about it. It may find none where a hybrid would, and the hybrids' single points may bind one too weakly. That, or a missed form, would make the correlation energy U too low. A formation energy has the Fermi level at the same method's conduction edge, counts N from ½N₂ and O from ½O₂ at rest, and has Kumagai and Oba's correction for a charge's images. A level (q/q′) is the Fermi level at which those charges' lowest forms tie. Unless they say otherwise, levels are counted from the same method's conduction edge in the perfect cell, with its atoms at rest, so a positive one is in the band. The valence edge is that cell's highest filled level, and a level under it means that the holes would rather be in the band. Two charges' forms may lie at different places, and what is calculated from both then includes the energy of that move. The edges are from a 2×2×2 mesh through Γ. Electrons that spread over more than a quarter of the atoms are the band's, and give no value. Atoms' charges and spins, lengths and harmonic wavenumbers are r²SCAN's, the last with all but the defect's own atoms held. A free energy adds the ideal gases, those atoms' modes and an O₂'s spin states, less the chosen O's three modes for each O of the film that those atoms include or replace, and no other change in the film's vibrations or edges. To see whether the glass itself had relaxed, each of r²SCAN's forms was undone and relaxed, which can miss a gain. A form one hop away wasn't, and may include one. It's the end of a hop that was recorded, and others may end lower. In, Ga and Zn count as bonded to O, F or N within 2.65, 2.35 and 2.5 Å, and to Cl within 0.35 more. Two anions are bonded within 2.1 Å, or 2.3 with Cl. A metal's count of O leaves out an added O₂. Its bond to O is broken or made if it passes that length by 0.15 Å on both sides. Coordinates are in Å from the middle of the defect's anions, or from the O that has most of a lone hole, as are a form's distances to the chosen site and to other forms. The film's change leaves out any atom that is added or taken out, with its bonds.", "film's_making": "The film is modelled by 7 cubic, periodic and stoichiometric cells of 162 atoms, with no surface and no hydrogen of their own. A learned potential cooled each from a melt, at 10 K/ps from 1,900 to 700 K, at no pressure. 3 more of this film's cells were dropped for beginning to crystallise. r²SCAN relaxed the cells to zero pressure, though a cube keeps a shear stress of about 1 GPa, and aged them: it put a vacancy (neutral, and +2) or a proton at each O, or a hydride beside each metal atom, relaxed, undid that and relaxed again, and kept any form that was over 0.04 eV lower with no O–O or metal–metal bond. A wider search can still find lower ones. A sputtered or ALD film isn't made so, and its structure may differ.", "known_errors": "At 30 sites of ten such defects in three compositions, r²SCAN's search was repeated with up to twice the starts and other random shakes. Of their 55 forms, 51 kept their energy within 0.05 eV. The other four differed by 0.3 to 0.5 eV (20 to 35% of r²SCAN's mean gap), two each way, so a search can miss a lower form. In cells four times as large, relaxed again in r²SCAN at the lower cutoff and with no new search, 55 formation energies moved by 0.13 eV, and 39 levels by 0.12 (root mean squares; both about 9% of that gap). Those of charged added O, of two holes and of two trapped electrons moved by up to 0.5. At the same structures, 16 r²SCAN levels differed in VASP by 0.04 eV, and 47 formation energies by 0.08 (root mean squares; 3 and 6% of that gap). From each method's conduction edge, 27 two-electron levels of added O, and of N, F or Cl in an O's place, lay on average 0.60 eV higher in r²SCAN than in the RPA with G₀W₀'s edge, and 0.42 higher in HSE06 (20 and 14% of G₀W₀'s gap). DD-PBE0's and HISS's differed from the RPA's by 2 and 4% of it (root mean squares).", "lab_check": "No energy or level of this defect in an amorphous film was compared with a measurement, so those and their trends with composition are unchecked. In crystals, the enthalpies of making Zn₃N₂, GaN and InN from their metals' oxides and N₂, with O₂ given off, were compared with measured ones, at 298 K and with r²SCAN's harmonic modes. HSE06's were 8% too low (0.39 eV for each N; a root mean square), which misses our bar of 0.2 eV, DD-PBE0's 8%, r²SCAN's 6% and HISS's 3%. HSE06's changes between metals were off by 22% of the measured changes, within our bar of 50%. In crystalline ZnO, the (0/−1) level's depth under the conduction edge was compared with a measured optical threshold. HSE06's was 45% too shallow (0.95 eV), which misses our bar of 0.3 eV, r²SCAN's 72%, DD-PBE0's 30% and HISS's 27%, though a threshold can overstate a level's depth. There HSE06 puts most of the neutral form's hole on N, as is observed. The level's change between oxides is unchecked. HSE06's gap of amorphous InGaZnO₄ is 21% under measured ones, and DD-PBE0's and HISS's are 8 to 9% over.", "cell": {"atoms": "In24 Ga12 Zn36 O90", "side_Å": 12.76, "film's_density_g/cm³": 6.06}, "site": "cell 7, site 161 (In2Zn2), an O that was chosen at random, apart from its cell's others", "that_O_in_the_perfect_film": {"its_metals_(and_how_many_O_each_has)": "Zn at 1.98 Å (4 O), Zn at 2.08 Å (5 O), In at 2.17 Å (6 O), In at 2.22 Å (6 O)", "Bader_charge_e": -1.29, "electron's_potential_energy_over_the_mean_at_O_eV": 0.21, "atoms_within_3.5_Å_of_it_xyz": "O 0.00 0.00 0.00; Zn 0.52 -1.24 1.44; Zn -2.03 -0.30 -0.39; In 0.71 0.28 -2.03; In -0.35 2.16 0.35; O -2.24 1.67 -0.69; O -0.53 1.68 2.33; O -2.41 -0.47 1.65; O -1.31 -0.44 -2.65; O 0.28 2.49 -1.75; Zn 2.65 1.25 0.92; O 1.50 -1.65 -2.13; O 2.43 -0.51 1.83; O 2.63 1.25 -1.09; O 0.81 -3.09 0.63; O -2.43 -2.30 -0.56; O 1.58 2.96 0.83"}, "cell's_gap_eV": {"r²SCAN": 1.11, "HSE06": 2.24, "DD-PBE0": 3.03, "HISS": 3.15, "HSE06, relaxed": 2.29}, "calculated_static_permittivity_in_the_correction": 14.4, "charges": [{"charge": "+1", "starting_structures": "33, of which 2 shared their charge with a band, or had no bond to hold it", "it_is": "N bonded to an O", "bonds": ["O–N at 1.524 Å"], "its_anions": [{"atom": "O", "its_metals_(and_how_many_O_each_has)": "In at 2.18 Å (6 O), In at 2.41 Å (6 O), Zn at 2.49 Å (4 O)", "Bader_charge_e": -0.89}, {"atom": "N", "its_metals_(and_how_many_O_each_has)": "Zn at 1.98 Å (3 O), In at 2.22 Å (4 O), In at 2.23 Å (4 O)", "Bader_charge_e": -0.85}], "from_the_chosen_site_Å": 2.69, "film's_change": {"furthest_move": "O by 1.08 Å", "move_over_0.5_Å": "6 O, 3 Zn and 2 In", "bonds_broken": "3 In–O and 3 Zn–O", "bonds_made": "4 In–O and 3 Zn–O"}, "atoms_within_3.5_Å_xyz": "O -0.43 0.48 -0.41; N 0.43 -0.48 0.41; Zn -0.98 -1.67 1.15; In 1.59 0.92 1.69; In 2.13 -0.93 -0.95; In 0.54 2.40 -0.73; In -1.81 1.47 1.29; O 2.33 1.36 -0.37; O 0.20 2.47 1.47; O -2.68 -0.46 1.01; Zn -1.24 0.89 -2.73; O 0.87 -2.19 -2.08", "its_own_atoms'_wavenumbers_cm⁻¹": [736, 613, 472, 426, 284, 258], "highest_filled_Kohn–Sham_level,_where_it's_over_the_valence_edge_and_lies_at_the_defect,_from_the_conduction_edge_eV": {"HSE06": -1.97, "DD-PBE0": -2.75, "HISS": -2.82, "HSE06, relaxed": -1.92}, "formation_energy_eV": {"r²SCAN": 5.62, "HSE06": 5.81, "DD-PBE0": 6.17, "HISS": 6.52, "HSE06, relaxed": 5.82}, "of_which_the_images'_correction_in_r²SCAN_eV": 0.09, "to_add_for_a_free_energy_eV": {"against": "1 bar of N₂ and 0.2 bar of O₂"}}, {"charge": "0", "starting_structures": "8, of which 1 shared their charge with a band, or had no bond to hold it", "its_anions": [{"atom": "N", "its_metals_(and_how_many_O_each_has)": "Zn at 1.95 Å (3 O), Zn at 2.03 Å (3 O), In at 2.26 Å (5 O), In at 2.37 Å (5 O)", "Bader_charge_e": -1.19, "spin": 0.68}], "atoms_with_at_least_0.1_of_the_hole's_spin": [{"atom": "N", "its_metals_(and_how_many_O_each_has)": "Zn at 1.95 Å (3 O), Zn at 2.03 Å (3 O), In at 2.26 Å (5 O), In at 2.37 Å (5 O)", "Bader_charge_e": -1.19, "spin": 0.68, "is_the_defect's_own_atom": true}], "from_the_chosen_site_Å": 0.15, "film's_change": {"furthest_move": "O by 0.11 Å"}, "atoms_within_3.5_Å_xyz": "N 0.00 0.00 0.00; Zn 0.56 -1.20 1.43; Zn -1.98 -0.22 -0.37; In 0.70 0.43 -2.11; In -0.34 2.33 0.26; O -0.53 1.77 2.22; O -2.21 1.78 -0.75; O 1.47 -1.52 -2.12; O -2.50 -0.34 1.62; O -1.27 -0.33 -2.77; Zn 2.63 1.32 0.86; O 2.49 -0.43 1.81; O 0.83 -3.03 0.60; O 2.65 1.38 -1.16; O 0.29 2.63 -1.82; O -2.43 -2.20 -0.62", "formation_energy_eV": {"r²SCAN": 4.77, "HSE06": 4.88, "DD-PBE0": 4.89, "HISS": 4.99, "HSE06, relaxed": 4.88}}, {"charge": "−1", "starting_structures": "22", "it_is": "a nitride ion", "its_anions": [{"atom": "N", "its_metals_(and_how_many_O_each_has)": "Zn at 1.93 Å (3 O), Zn at 2.00 Å (3 O), In at 2.13 Å (5 O), In at 2.16 Å (5 O)", "Bader_charge_e": -1.53}], "from_the_chosen_site_Å": 0.04, "film's_change": {"furthest_move": "O by 0.15 Å"}, "atoms_within_3.5_Å_xyz": "N 0.00 0.00 0.00; Zn 0.51 -1.22 1.40; Zn -1.95 -0.30 -0.31; In 0.70 0.25 -2.00; In -0.37 2.10 0.33; O -2.31 1.70 -0.77; Zn 2.56 1.23 0.91; O -0.64 1.77 2.35; O -2.55 -0.43 1.68; O -1.28 -0.48 -2.77; O 0.27 2.54 -1.78; O 2.47 -0.52 1.87; O 2.65 1.31 -1.09; O 1.61 -1.65 -2.20; O 0.81 -3.12 0.62; O -2.46 -2.30 -0.57; O 1.54 2.98 0.85", "its_own_atoms'_wavenumbers_cm⁻¹": [646, 529, 445], "highest_filled_Kohn–Sham_level,_where_it's_over_the_valence_edge_and_lies_at_the_defect,_from_the_conduction_edge_eV": {"r²SCAN": -0.55, "HSE06": -1.41, "DD-PBE0": -2.17, "HISS": -2.11, "HSE06, relaxed": -1.5}, "formation_energy_eV": {"r²SCAN": 4.42, "HSE06": 4.17, "DD-PBE0": 3.84, "HISS": 3.98, "HSE06, relaxed": 4.13}, "of_which_the_images'_correction_in_r²SCAN_eV": 0.11, "to_add_for_a_free_energy_eV": {"against": "1 bar of N₂ and 0.2 bar of O₂", "100 °C": -0.05}}], "between_the_charges'_forms_in_r²SCAN_Å": {"+1 and 0": 2.8, "+1 and −1": 2.7, "0 and −1": 0.1}, "levels_from_the_conduction_edge_eV": {"(+1/−1)": {"r²SCAN": -0.6, "HSE06": -0.82, "DD-PBE0": -1.16, "HISS": -1.27, "HSE06, relaxed": -0.84}, "(+1/0)": {"r²SCAN": -0.85, "HSE06": -0.92, "DD-PBE0": -1.28, "HISS": -1.53, "HSE06, relaxed": -0.94}, "(0/−1)": {"r²SCAN": -0.36, "HSE06": -0.71, "DD-PBE0": -1.05, "HISS": -1.01, "HSE06, relaxed": -0.75}}, "those_levels_over_the_valence_edge_eV": {"(+1/−1)": {"r²SCAN": 0.51, "HSE06": 1.42, "DD-PBE0": 1.87, "HISS": 1.88, "HSE06, relaxed": 1.44}, "(+1/0)": {"r²SCAN": 0.27, "HSE06": 1.32, "DD-PBE0": 1.75, "HISS": 1.62, "HSE06, relaxed": 1.34}, "(0/−1)": {"r²SCAN": 0.76, "HSE06": 1.53, "DD-PBE0": 1.98, "HISS": 2.14, "HSE06, relaxed": 1.54}}, "correlation_energy_U,_the_second_electron's_level_less_the_first's_eV": {"r²SCAN": 0.49, "HSE06": 0.21, "DD-PBE0": 0.23, "HISS": 0.51, "HSE06, relaxed": 0.2}, "stablest_of_these_charges_at_the_conduction_edge,_before_any_hop": {"r²SCAN": "−1", "HSE06": "−1", "DD-PBE0": "−1", "HISS": "−1", "HSE06, relaxed": "−1"}, "those_methods_agree_on_it": true, "formation_energy_of_this_site's_bare_vacancy,_before_any_settling_elsewhere,_by_charge_eV": {"+2": {"r²SCAN": 3.33, "HSE06": 3.55, "DD-PBE0": 4.26, "HISS": 4.61, "HSE06, relaxed": 3.59}, "0": {"r²SCAN": 4.09, "HSE06": 3.87, "DD-PBE0": 3.9, "HISS": 4.28, "HSE06, relaxed": 3.87}}, "energy_of_filling_it_from_½N₂,_with_electrons_at_the_conduction_edge_eV": {"from charge 0 to −1": {"r²SCAN": 0.33, "HSE06": 0.3, "DD-PBE0": -0.06, "HISS": -0.3, "HSE06, relaxed": 0.26}, "from charge +2 to −1": {"r²SCAN": 1.09, "HSE06": 0.62, "DD-PBE0": -0.42, "HISS": -0.63, "HSE06, relaxed": 0.54}}, "note_on_the_runs": "A run of rough relaxations has up to four, with the time of all and the steps of the longest.", "run_times": ["rough r²SCAN relaxations of a search, in our DFT code, 32 runs (162 atoms): 81 to 2,526 s each on 4 vCPUs (AMD EPYC, Intel Xeon).", "relaxations with a learned potential, and not DFT, 2 runs (162 atoms): 7 s each on one shared H100.", "r²SCAN relaxation and single point, in our DFT code, 3 runs (162 atoms): 413 to 557 s each on 8 vCPUs (Intel Xeon).", "single points in HSE06, DD-PBE0, HISS, with the search for lower states, in our DFT code, 4 runs (162 atoms): 39 to 127 s each on one H100.", "HSE06 relaxation and single point, in our DFT code, 3 runs (162 atoms): 34 to 52 s each on one H100.", "r²SCAN force constants by finite differences, in our DFT code, 3 runs (162 atoms): 238 to 703 s each on 8 vCPUs (AMD EPYC, Intel Xeon).", "the molecule N₂ in each method, with its modes, in our DFT code (2 atoms): 130 s on 8 vCPUs (AMD EPYC).", "the molecule O₂ in each method, in our DFT code (2 atoms): 46 s on one H200.", "rough r²SCAN relaxations of a search, in our DFT code (162 atoms): 7 s on one H200.", "r²SCAN relaxation and single point, in our DFT code (162 atoms): 12 s on one H200.", "HSE06 relaxation and single point, in our DFT code (162 atoms): 19 s on one H200.", "single points in r²SCAN, HSE06, DD-PBE0, HISS, with the search for lower states, in our DFT code (162 atoms): 110 s on one H200.", "single points in HSE06, with the search for lower states, in our DFT code (162 atoms): 32 s on one H200."]}